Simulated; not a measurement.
{"material": "amorphous SiO₂/largely crystalline HfO₂ with an oxide layer of Tl", "family": "dipole layers between amorphous silica and largely crystalline hafnia", "design": {"dopant": "Tl", "codopant": null, "share": 50}, "added_cations_1e14_per_cm2": {"Tl": 7.26}, "method": "Learned potentials made this structure. NEP89 quenched the two films, and PET-MAD relaxed them, and then, with every mass set to 25 u, melted the middle of the stack at 5000 K, held it at 3200 K for 4.5 ps, cooled it to 1400 K in 9 ps and then to 100 K, and relaxed it. r²SCAN at 500 eV (PAW, Γ point, dipole correction) then relaxed it for up to 12 steps, towards 0.12 eV/Å. Atoms tagged 0 stayed where the potentials put them, and those tagged 2 moved as one body. The undoped stacks' and crystalline oxides' values were calculated beforehand in the DFT code, with the same PAW files. A threshold shift is the vacuum step of a blank, which is the same stack with a layer of HfO₂, less this stack's.", "check_against_measurements": "This method missed its check: for six elements, differences between mean shifts were 0.32 V off, where 0.25 was allowed and predicting no change gives 0.44. That supports a large change's direction, and not its size. The other quantities are unchecked. No measured shift was compared for Tl.", "limits": "There is no silicon channel, gate metal or fixed charge, and the layer was put at the interface by hand. The potentials have no explicit long-range electrostatics. PET-MAD's energies favour large dipoles more than r²SCAN's do, so it probably exaggerates differences between layers. The slab's free faces can set its gap. The melt's height is fixed by an assumed volume for each oxide, which the added thickness mostly repeats.", "note": "This is one small glass. Its step scatters from glass to glass by 0.6 to 1.2 V, depending on the layer, so only the mean of many is a prediction. A state's shares are as the DFT code divides it among the atoms, and another division would give other shares.", "zero_of_the_shifts": "The blank only adds HfO₂ to HfO₂, which should shift nothing, yet its vacuum step lies 0.26 ± 0.05 V from that of the stack with no layer, for an unknown cause. So the zero of these shifts is unsure by about that much, and those from the blank were mostly more negative than the measured ones.", "threshold_shift_of_all_cells_V": {"mean": -1.111, "standard_error": 0.082, "cells": 122, "mean_from_the_stack_with_no_layer": -0.859}, "r2SCAN": {"vacuum_step_hafnia_less_silica_eV": -0.082, "slab_gap_eV": 3.07, "highest_filled_state_shares": {"O": 0.55, "Si": 0.01, "Hf": 0.02, "Tl": 0.42}, "lowest_empty_state_shares": {"O": 0.28, "Si": 0.01, "Hf": 0.08, "Tl": 0.64}, "threshold_shift_V": -1.314, "largest_force_left_eV_per_angstrom": 0.23, "dopants": {"Tl": {"effective_coordination_number": 2.98, "oxygen_bond_angstrom": 2.542, "share_of_its_oxygens_on_Si": 0.39, "share_of_its_oxygens_on_Hf": 0.72}}, "Si_O_Si_bridges": 45, "oxygens_on_one_Si": 6, "O_O_bonds": 0}, "structure_from_the_learned_potentials": {"cell_angstrom": [10.5, 10.5, 29.0], "elements": "O O Si O Si O O O O O Si Si O O O O O O O Si O O Si O O O O O Si O O O O Si O Si O Si O O Si O O O Si O O O Si O Si Si Si Si Si O O O O O O O O O Si Si Si Si O Si O Si O O O Hf O O O O O O O Hf Hf O O O O O Hf Hf O O O O O O Hf Hf O O Hf O Hf O O Hf Hf O Hf Hf O O Hf O Hf O O Hf O O O O O O Hf O Hf O O Hf O O O Hf O Hf Hf O O Hf Hf O O Tl Tl Tl O O Tl Tl Tl O Tl Tl", "tags": "111011001000011111000100110010101011101010011011010000000011000001111111212212121112222111212211112111111221122112221222212122221122111211222112111111111111", "positions_angstrom": [[4.227, 3.008, 10.825], [10.112, 4.667, 9.282], [2.184, 0.534, 9.47], [2.556, 7.418, 8.68], [1.407, 2.004, 12.154], [9.338, 3.615, 15.285], [2.048, 0.667, 7.853], [3.734, 3.728, 5.92], [1.569, 9.555, 9.822], [0.396, 8.59, 7.636], [4.088, 7.032, 8.33], [5.14, 9.681, 6.801], [4.251, 5.845, 7.243], [2.063, 1.065, 13.223], [4.897, 0.308, 11.844], [10.322, 4.813, 11.674], [0.324, 7.186, 9.991], [2.098, 3.492, 12.099], [7.866, 5.01, 7.531], [4.957, 4.532, 6.604], [5.914, 10.472, 8.003], [8.224, 0.038, 9.369], [1.022, 4.642, 8.494], [4.654, 8.32, 7.54], [6.355, 1.642, 10.276], [6.305, 9.058, 10.202], [7.579, 8.41, 7.831], [7.849, 2.363, 8.27], [9.422, 3.403, 11.832], [9.134, 9.117, 5.759], [10.368, 2.387, 12.65], [1.551, 3.405, 7.582], [7.008, 4.326, 9.883], [1.189, 8.236, 8.984], [6.89, 9.344, 12.798], [9.998, 5.837, 10.424], [4.629, 8.098, 11.901], [7.139, 3.821, 8.35], [3.608, 5.55, 11.637], [9.204, 5.132, 5.388], [3.046, 4.157, 10.992], [6.347, 9.361, 5.726], [3.873, 10.435, 6.128], [2.222, 4.656, 9.643], [5.712, 9.363, 11.731], [7.524, 7.031, 5.644], [6.144, 5.939, 11.868], [1.426, 1.504, 10.55], [2.306, 0.413, 6.27], [3.777, 0.743, 9.642], [7.704, 5.474, 5.982], [7.001, 9.549, 8.826], [0.225, 5.644, 5.775], [2.143, 3.384, 6.04], [7.676, 8.526, 6.206], [5.615, 3.677, 7.821], [6.231, 4.824, 5.576], [2.024, 1.841, 5.536], [4.898, 6.658, 9.66], [8.933, 2.338, 10.656], [0.423, 7.21, 5.319], [0.58, 5.734, 7.369], [1.295, 9.807, 5.604], [1.266, 4.502, 5.211], [0.193, 8.676, 6.044], [4.786, 6.607, 11.281], [7.37, 5.165, 11.203], [7.866, 1.602, 9.698], [8.471, 6.299, 10.738], [9.22, 2.384, 16.267], [8.004, 4.105, 12.288], [4.796, 1.468, 10.674], [9.195, 6.827, 21.955], [5.729, 2.676, 18.007], [7.445, 9.58, 23.728], [5.698, 8.291, 23.348], [3.962, 0.189, 20.016], [2.2, 4.307, 21.765], [5.7, 5.443, 18.154], [3.949, 1.897, 23.787], [2.265, 5.428, 18.11], [0.101, 1.479, 16.288], [2.164, 2.661, 18.017], [9.201, 3.048, 23.353], [0.447, 0.463, 22.254], [5.703, 4.299, 21.768], [0.451, 1.897, 23.782], [9.013, 7.998, 18.008], [0.483, 0.176, 20.114], [7.488, 2.935, 19.819], [9.196, 8.292, 23.347], [9.187, 9.305, 19.655], [3.942, 9.581, 23.722], [7.446, 7.139, 23.775], [9.204, 2.785, 17.918], [2.156, 0.144, 18.105], [3.954, 5.44, 20.124], [7.42, 8.168, 19.977], [7.447, 5.708, 22.248], [7.407, 1.441, 18.41], [7.41, 0.2, 20.107], [3.97, 8.155, 19.99], [5.681, 9.348, 19.65], [9.199, 0.223, 18.244], [2.218, 9.303, 19.617], [3.944, 7.141, 23.774], [3.947, 4.336, 23.72], [2.188, 4.035, 19.596], [0.52, 1.406, 18.408], [0.443, 9.582, 23.719], [3.945, 5.71, 22.248], [7.404, 6.755, 18.558], [7.446, 5.454, 20.125], [7.451, 1.895, 23.789], [3.948, 0.463, 22.26], [0.449, 4.338, 23.716], [3.982, 6.735, 18.573], [5.701, 9.55, 21.77], [2.198, 6.83, 21.95], [5.701, 3.045, 23.355], [2.2, 1.577, 21.966], [9.125, 5.496, 18.155], [5.697, 6.824, 21.958], [0.352, 6.831, 16.247], [2.194, 9.553, 21.764], [9.199, 4.302, 21.765], [2.2, 3.049, 23.351], [5.7, 1.574, 21.973], [3.931, 1.461, 18.205], [0.412, 2.908, 19.82], [9.198, 1.578, 21.969], [7.449, 0.46, 22.261], [0.448, 5.437, 20.038], [7.798, 1.543, 16.26], [5.684, 7.92, 18.077], [2.196, 8.293, 23.344], [0.437, 8.188, 19.701], [5.692, 4.022, 19.611], [0.446, 5.712, 22.243], [7.452, 4.336, 23.723], [9.191, 9.553, 21.768], [9.222, 4.108, 19.631], [0.481, 6.711, 18.257], [0.448, 7.142, 23.77], [3.996, 1.387, 16.175], [9.731, 9.136, 15.884], [8.636, 5.759, 15.458], [9.102, 9.422, 12.054], [3.946, 2.94, 19.76], [5.772, 0.158, 18.096], [1.871, 3.06, 15.338], [2.398, 6.475, 15.313], [2.8, 10.166, 14.954], [2.349, 7.9, 18.047], [5.661, 3.107, 15.498], [6.211, 9.902, 15.564]]}, "structure_after_r2SCAN": {"cell_angstrom": [10.5, 10.5, 29.0], "elements": "O O Si O Si O O O O O Si Si O O O O O O O Si O O Si O O O O O Si O O O O Si O Si O Si O O Si O O O Si O O O Si O Si Si Si Si Si O O O O O O O O O Si Si Si Si O Si O Si O O O Hf O O O O O O O Hf Hf O O O O O Hf Hf O O O O O O Hf Hf O O Hf O Hf O O Hf Hf O Hf Hf O O Hf O Hf O O Hf O O O O O O Hf O Hf O O Hf O O O Hf O Hf Hf O O Hf Hf O O Tl Tl Tl O O Tl Tl Tl O Tl Tl", "tags": "111011001000011111000100110010101011101010011011010000000011000001111111212212121112222111212211112111111221122112221222212122221122111211222112111111111111", "positions_angstrom": [[4.238, 2.986, 10.782], [10.099, 4.662, 9.258], [2.187, 0.526, 9.46], [2.556, 7.418, 8.68], [1.416, 1.957, 12.09], [8.486, 2.173, 14.92], [2.048, 0.667, 7.853], [3.734, 3.728, 5.92], [1.57, 9.555, 9.82], [0.396, 8.59, 7.636], [4.088, 7.032, 8.33], [5.14, 9.681, 6.801], [4.251, 5.845, 7.243], [1.999, 0.898, 13.08], [4.899, 0.297, 11.822], [10.352, 4.815, 11.632], [0.333, 7.18, 9.972], [2.146, 3.428, 12.117], [7.866, 5.01, 7.531], [4.957, 4.532, 6.604], [5.914, 10.472, 8.003], [8.23, 0.03, 9.34], [1.022, 4.642, 8.494], [4.654, 8.32, 7.54], [6.369, 1.629, 10.272], [6.288, 9.064, 10.193], [7.579, 8.41, 7.831], [7.849, 2.363, 8.27], [9.446, 3.407, 11.769], [9.134, 9.117, 5.759], [10.391, 2.402, 12.594], [1.551, 3.405, 7.582], [7.001, 4.324, 9.88], [1.189, 8.236, 8.984], [6.757, 9.227, 12.859], [9.994, 5.846, 10.395], [4.555, 8.078, 11.834], [7.139, 3.821, 8.35], [3.614, 5.511, 11.619], [9.204, 5.132, 5.388], [3.051, 4.119, 10.986], [6.347, 9.361, 5.726], [3.873, 10.435, 6.128], [2.204, 4.641, 9.654], [5.669, 9.325, 11.719], [7.524, 7.031, 5.644], [6.144, 5.943, 11.856], [1.42, 1.553, 10.464], [2.306, 0.413, 6.27], [3.782, 0.713, 9.626], [7.704, 5.474, 5.982], [7.001, 9.549, 8.826], [0.225, 5.644, 5.775], [2.143, 3.384, 6.04], [7.676, 8.526, 6.206], [5.615, 3.677, 7.821], [6.231, 4.824, 5.576], [2.024, 1.841, 5.536], [4.905, 6.621, 9.64], [8.941, 2.34, 10.622], [0.423, 7.21, 5.319], [0.58, 5.734, 7.369], [1.295, 9.807, 5.604], [1.266, 4.502, 5.211], [0.193, 8.676, 6.044], [4.772, 6.581, 11.26], [7.373, 5.178, 11.186], [7.874, 1.579, 9.683], [8.472, 6.295, 10.71], [8.349, 0.925, 15.893], [8.037, 4.114, 12.26], [4.806, 1.445, 10.651], [8.333, 5.295, 21.561], [4.846, 1.145, 17.644], [6.584, 8.048, 23.334], [4.836, 6.759, 22.955], [3.108, -1.331, 19.613], [1.338, 2.775, 21.371], [4.827, 3.928, 17.775], [3.087, 0.365, 23.393], [1.387, 3.916, 17.738], [-0.766, 0.025, 15.876], [1.318, 1.165, 17.618], [8.34, 1.517, 22.959], [-0.415, -1.069, 21.86], [4.841, 2.767, 21.374], [-0.411, 0.365, 23.388], [8.124, 6.494, 17.625], [-0.393, -1.344, 19.709], [6.638, 1.413, 19.416], [8.334, 6.76, 22.953], [8.316, 7.8, 19.262], [3.081, 8.05, 23.329], [6.585, 5.608, 23.381], [8.378, 1.3, 17.537], [1.289, -1.354, 17.718], [3.085, 3.914, 19.73], [6.55, 6.639, 19.604], [6.585, 4.176, 21.855], [6.532, -0.058, 18.002], [6.562, -1.324, 19.701], [3.09, 6.631, 19.591], [4.826, 7.813, 19.27], [8.343, -1.294, 17.82], [1.346, 7.788, 19.214], [3.082, 5.61, 23.381], [3.085, 2.805, 23.326], [1.325, 2.518, 19.232], [-0.34, -0.1, 18.013], [-0.419, 8.051, 23.325], [3.084, 4.178, 21.855], [6.532, 5.241, 18.18], [6.578, 3.922, 19.73], [6.589, 0.363, 23.396], [3.086, -1.069, 21.867], [-0.413, 2.806, 23.322], [3.114, 5.21, 18.189], [4.839, 8.018, 21.376], [1.336, 5.298, 21.557], [4.84, 1.514, 22.961], [1.338, 0.046, 21.572], [8.273, 3.988, 17.788], [4.835, 5.292, 21.564], [-0.533, 5.284, 15.861], [1.333, 8.021, 21.371], [8.338, 2.77, 21.371], [1.338, 1.517, 22.957], [4.838, 0.042, 21.579], [3.07, -0.056, 17.864], [-0.442, 1.38, 19.436], [8.336, 0.046, 21.575], [6.587, -1.071, 21.868], [-0.414, 3.915, 19.652], [6.939, 0.094, 15.888], [4.81, 6.408, 17.692], [1.334, 6.762, 22.95], [-0.423, 6.675, 19.285], [4.831, 2.498, 19.222], [-0.416, 4.18, 21.849], [6.59, 2.804, 23.329], [8.329, 8.021, 21.374], [8.366, 2.591, 19.255], [-0.402, 5.196, 17.862], [-0.414, 5.61, 23.377], [3.244, -0.272, 15.831], [8.556, 7.8, 15.559], [7.685, 4.318, 15.202], [8.951, 9.803, 12.593], [3.077, 1.417, 19.399], [4.935, -1.382, 17.709], [0.736, 2.49, 15.385], [1.469, 5.937, 14.965], [1.521, 9.481, 14.451], [1.497, 6.403, 17.608], [4.662, 1.489, 14.924], [4.883, 8.33, 15.343]]}, "run_times": ["melt and quench of 2 cells with the learned potential PET-MAD, 64 runs (156 atoms): 1,839 to 5,260 s each on 4 vCPUs (AMD EPYC, Intel Xeon).", "r²SCAN relaxation, 122 runs (156 atoms): 89 to 1,435 s each on 16 vCPUs (AMD EPYC, Intel Xeon).", "HSE06 single point, 4 runs (156 atoms): 441 to 870 s each on 16 vCPUs (AMD EPYC, Intel Xeon)."]}